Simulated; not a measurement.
{"formula": "MgTiF6", "space_group": "R-3", "property": "Seebeck coefficient against doping and temperature", "of": {"carriers": "holes"}, "method": {"name": "Boltzmann equation at a constant relaxation time, on HSE06's bands with spin–orbit coupling, as our own script fitted them to its levels and r²SCAN's", "program": "The DFT code and BoltzTraP2 26.3.1", "known_error": "In our only tests with gaps over 1 eV in r²SCAN, on three oxides and TiCoSb, whose gaps reach 2.2 eV, it fell short of all 14 measured coefficients, typically by a third."}, "notes": ["BoltzTraP2 interpolated the bands from 60 k-points that symmetry leaves distinct, and misses further points near the edges by about 1 meV.", "Each mass is that of one parabolic band with as many holes and the same conductivity or Seebeck coefficient.", "The values without an axis are for grains of all orientations side by side.", "While one sign of carrier conducts, the coefficient depends on how the relaxation time changes with energy, and not on its length. The second set of values has scattering in proportion to the density of states, which in doped crystals missed measurements by more, nearly always falling short, and sometimes had the wrong sign.", "Doping only moves the Fermi level in the static crystal's bands, which is crude at 10²¹ per cm³. Phonon drag and polarons are left out, and whether the crystal can be so doped or so heated isn't calculated.", "The remaining notes are on the crystal's structure and ground state.", "The gap of a halide in r²SCAN is typically 25 to 35% too narrow, by our tests."], "caution": "Some of these results are doubtful; see the notes after them.", "structure": {"cell": {"a": 5.241, "c": 13.344}, "sites": [["Mg", "3a", 0, 0, 0], ["Ti", "3b", 0, 0, 0.5], ["F", "18f", 0.0101, 0.425, 0.2475]], "relaxed_in": "r²SCAN", "starting_structure": "a calculated one from the Materials Project"}, "values": {"net_doping_per_cm3": [1e+18, 1e+19, 1e+20, 1e+21], "seebeck_coefficient_microvolt_per_K": {"300 K": [840, 642, 444, 251], "600 K": [893, 695, 497, 298], "900 K": [925, 727, 528, 330]}, "seebeck_coefficient_with_scattering_by_density_of_states_microvolt_per_K": {"300 K": [756, 558, 364, 195], "600 K": [860, 662, 464, 269], "900 K": [901, 703, 505, 308]}, "seebeck_coefficient_by_axis_microvolt_per_K": {"a": {"300 K": [851, 653, 455, 260], "600 K": [897, 699, 500, 301], "900 K": [927, 729, 531, 332]}, "c": {"300 K": [824, 626, 428, 237], "600 K": [887, 689, 490, 292], "900 K": [921, 723, 525, 326]}}, "conductivity_over_relaxation_time_1e18_per_ohm_m_s": {"300 K": [0.0039, 0.039, 0.39, 3.9], "600 K": [0.0034, 0.034, 0.34, 3.4], "900 K": [0.0028, 0.028, 0.28, 2.8]}, "conductivity_over_relaxation_time_by_axis_1e18_per_ohm_m_s": {"a": {"300 K": [0.0036, 0.036, 0.36, 3.6], "600 K": [0.0033, 0.033, 0.33, 3.2], "900 K": [0.0027, 0.028, 0.27, 2.7]}, "c": {"300 K": [0.0047, 0.047, 0.47, 4.5], "600 K": [0.0037, 0.037, 0.37, 3.7], "900 K": [0.003, 0.03, 0.3, 3.0]}}, "fermi_level_below_the_valence_band_top_eV": {"300 K": [-0.18, -0.12, -0.06, 0.01], "600 K": [-0.42, -0.3, -0.18, -0.06], "900 K": [-0.68, -0.5, -0.32, -0.14]}, "conductivity_mass_in_electron_masses": {"300 K": [7.1, 7.1, 7.2, 7.2], "600 K": [8.2, 8.2, 8.3, 8.4], "900 K": [9.9, 9.9, 9.9, 10]}, "seebeck_mass_in_electron_masses": {"300 K": [15, 15, 15, 15], "600 K": [11, 11, 11, 11], "900 K": [9.4, 9.4, 9.4, 9.3]}, "highest_power_factor_over_relaxation_time_1e10_W_per_m_K2_s": {"300 K": 25, "600 K": 30, "900 K": 30}, "doping_at_that_power_factor_per_cm3": {"300 K": 1e+21, "600 K": 1e+21, "900 K": 1e+21}, "seebeck_coefficient_at_that_power_factor_microvolt_per_K": {"300 K": 251, "600 K": 298, "900 K": 330}, "gap_of_these_bands_eV": 7.02}, "ground_state": {"method": "r²SCAN", "program": "dft", "energy_above_hull_meV_per_atom": 0, "magnetic_order": "none"}, "notes_on_the_results": {"notes": ["The holes are so heavy that they may hop rather than move in bands, which the calculation assumes.", "The bands are r²SCAN's, corrected by a fit to HSE06's own levels at 55 k-points. Near the edges the fit misses a point that is left out of it by about 2 meV, on average.", "The bands have a gap of 7.02 eV, against a gap of 5.33 eV in r²SCAN with spin–orbit coupling.", "Within 0.3 eV of their top, the valence bands have maxima at Γ (one valley), at Γ (one valley, 0.02 eV lower) and at a point near k = (0.07, 0.13, 0.01) (one valley, 0.20 eV lower). Here k is in the reciprocal axes of the conventional cell. Valleys with a barrier of under 15 meV between them count as one.", "The highest power factor is sought among the dopings of 10¹⁷ to 10²¹ per cm³ that give the coefficient the carriers' own sign, and leave the Fermi level within 0.5 eV of the gap. At 300, 600 and 900 K it is still rising at one of those limits."]}, "run_times": {"this_property": ["r²SCAN+SOC single point with band energies, 2 runs (8 atoms, 98 k-points): 5 s (bands at 28 k-points) and 7 s (bands at 60 k-points) on 16 vCPUs (AMD EPYC).", "r²SCAN+SOC single point with band energies (8 atoms, 98 k-points, bands at 14 k-points): 17 s on 4 vCPUs (Intel Xeon).", "Gaussian-process model of a hybrid's correction to the bands, 3 runs: 1 to 2 s each on 4 vCPUs (Intel Xeon), summing to 4 s.", "HSE06+SOC single point with band energies, 2 runs (8 atoms, 4×4×4 k-mesh, light settings): 30 s (bands at 18 k-points) and 49 s (bands at 23 k-points) on 16 vCPUs (AMD EPYC).", "BoltzTraP2, band interpolation and Boltzmann transport (8 atoms, 12 bands, 60 irreducible k-points): 9 s on 4 vCPUs (Intel Xeon).", "BoltzTraP2, band interpolation and search for valleys (8 atoms, 12 bands, 60 irreducible k-points): 3 s on 4 vCPUs (Intel Xeon).", "Together these used 26 vCPU-minutes."]}}